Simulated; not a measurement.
{"formula": "YCuZnP2", "space_group": "P3m1", "property": "infrared spectrum", "method": {"name": "r²SCAN, from the harmonic vibrations at Γ and the Born charges", "program": "dft", "known_error": "In our tests of r²SCAN on 200 measured infrared and Raman lines of 41 crystals, half of the frequencies were within 1.6% and nine in ten within 7%, soft ones worst, but no intensity was compared with a measurement."}, "notes": ["By symmetry, the optical modes are 4A1 + 4E, seen in both Raman and infrared spectra.", "Only a few kinds of bond are examined in naming a mode's motion, so it may also stretch others.", "The lines are at their harmonic, transverse frequencies. Stability away from Γ wasn't calculated. Intensities are areas, averaged over directions and for a mole of the formula as it's written. A relative one has the largest as 100. Brackets give the direction of the field that is absorbed. Only the main shares of the kinetic energy are given."], "caution": "Some of these results are doubtful; see the notes after them.", "values": {"infrared_active_lines": 8, "strongest_line_cm-1": null}, "structure": {"cell": {"a": 3.954, "c": 6.54}, "sites": [["Y", "1a", 0, 0, 0], ["Cu", "1b", "1/3", "2/3", 0.3443], ["Zn", "1c", "2/3", "1/3", 0.6078], ["P", "1b", "1/3", "2/3", 0.7277], ["P", "1c", "2/3", "1/3", 0.2415]], "relaxed_in": "r²SCAN", "starting_structure": "a calculated one from the Materials Project"}, "ground_state": {"method": "r²SCAN", "program": "dft", "energy_above_hull_meV_per_atom": 0, "magnetic_order": "none"}, "notes_on_the_results": {"notes": ["In r²SCAN the gap is only 0.18 eV, under the 0.3 eV that we ask of an infrared spectrum. So the spectrum's numbers are only as calculated, and none but the number of lines counts as a value.", "The Born charges, as means over directions and each element's atoms, are 4.16 for Y, 0.32 for Cu, 2.09 for Zn and −3.29 for P.", "The remaining notes are on the crystal's structure and ground state.", "In r²SCAN, a gap as narrow as this crystal's is often half the real one, or less."]}, "run_times": {"this_property": ["r²SCAN DFPT Γ-point phonons, permittivity and Born charges with their ground state (5 atoms, 288 k-points, 1,944-point k-mesh for the density and further k-points of its own for the field's response): 45 s on 16 vCPUs (AMD EPYC)."]}}